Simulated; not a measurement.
{"formula": "PbOsF6", "space_group": "P-1", "property": "Mössbauer parameters", "of": {"nucleus": "189Os"}, "method": {"name": "r²SCAN", "program": "dft", "known_error": "These runs use the DFT code's usual PAW data, as the ground state did."}, "notes": ["The parameters are for atoms at rest. Velocities are for the γ ray of 36.2 keV. The coupling is eQVzz, for the ground level's tabulated quadrupole moment Q of +860 mb (Stone, IAEA, INDC(NDS)-0833, 2021).", "The hyperfine field rests on the calculated magnetic order, leaves out its orbital and dipolar parts, which can be as large, and isn't given as a value. It has hardly been tested at this nucleus, and may be several times off.", "The isomer shift is against a source of ¹⁸⁹Ir, from the density at the nucleus by a straight line that is fitted to the measured shifts of 5 sites. So few sites, none of them in an alloy, make the known error itself unsure, and three of them are complex ions, which we calculated in salts of our own choice. We haven't compared this nucleus's calculated couplings with measured ones.", "Spin–orbit coupling is left out, which can move the gradients at and beside Pb and Os. In our tests it moved some heavy elements' by next to nothing, and Bi's in Bi₂Se₃ by over half.", "The gradients are those of the magnetic state, whose order, uneven filling of the orbitals or slight distortion can give a site a gradient or an asymmetry that the structure's symmetry forbids.", "The gradient at Os depends on how its open d shell is filled, which spin–orbit coupling, left out here, can change. In our tests on four salts of Fe with nearly degenerate d orbitals, the splittings were mostly 1.6 to 3 times too large.", "The remaining notes are on the crystal's structure and ground state.", "The magnetic orders were compared without spin–orbit coupling, which is strong on Os, and can change which is lowest.", "r²SCAN can choose the wrong magnetic order, or give one to a crystal that really has none."], "caution": "The crystal's structure or ground state is in some doubt; see the notes after the results.", "structure": {"cell": {"a": 4.661, "b": 5.591, "c": 5.705, "alpha": 96.56, "beta": 106.9, "gamma": 113.24}, "sites": [["Pb", "1a", 0, 0, 0], ["Os", "1g", 0, 0.5, 0.5], ["F", "2i", 0.1011, 0.2573, 0.6796], ["F", "2i", 0.2348, 0.4641, 0.2739], ["F", "2i", 0.3664, 0.8243, 0.7654]], "relaxed_in": "r²SCAN", "starting_structure": "a calculated one, made by putting other elements into a structure from the Materials Project or the Crystallography Open Database and relaxing it with the learned potential PET-OMat"}, "values": {"sites": {"Os": {"isomer_shift_mm_per_s": 1.46, "quadrupole_coupling_mm_per_s": 24.84, "Vzz_1e21_V_per_m2": 34.9, "asymmetry": 0.36, "Vzz_axis": "at 17° to its shortest bond (to F)", "contact_hyperfine_field_T": null}}}, "ground_state": {"method": "r²SCAN", "program": "dft", "energy_above_hull_meV_per_atom": 76, "magnetic_order": "antiferromagnetic", "kind_of_order_is_decided_in_this_method": false}, "notes_on_the_results": {"notes": ["At Os the calculation gives a contact hyperfine field of size 100.7 T.", "By Löwdin's projections in the DFT code, Os's d orbitals hold 5.69 electrons, and dxy + dx²−y² − (dxz + dyz)/2 − dz² is +0.71, with z along the axis of Vzz. These counts move charge from anions to cations, so they compare only between sites with like neighbours, and to about 0.03 electron. A positive imbalance makes Vzz more positive, but uneven p orbitals, which aren't counted, often outweigh it.", "The remaining notes are on the crystal's structure and ground state.", "The crystal's relaxation began in space group R-3 with 8 atoms in the primitive cell, and didn't keep that symmetry.", "The magnetic order is undecided, since the lowest states are too close to rank with confidence.", "Without a U, the gap in r²SCAN of a compound with moments on an open d shell can be several times too narrow."]}, "run_times": {"this_property": ["r²SCAN single point with electric field gradients (16 atoms, 168 k-points, spin-polarised): 20 s on 16 vCPUs (Intel Xeon).", "r²SCAN single point (16 atoms, 168 k-points, spin-polarised): 40 s on 16 vCPUs (Intel Xeon).", "Together these used 16 vCPU-minutes."]}}